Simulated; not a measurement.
{"formula": "Rb2BaCeS4", "space_group": "Imma", "property": "orbital make-up of the electronic states", "method": {"name": "r²SCAN+rVV10, with Löwdin's projections of the states", "program": "our DFT code", "known_error": "In our tests on 61 crystals, our DFT code and VASP agreed within 0.05 eV on a centre and 1 point on a share nine times in ten, but another choice of orbitals often changes a share by 10 to 60% of itself, and typically moves a centre by 0.1 eV, or by 0.3 for an early metal's d and 0.7 for a metal's p."}, "notes": ["Our DFT code projects the states on free atoms' orbitals, made orthogonal by Löwdin's method, and our own script averages over energy, so counts and shares are approximate.", "A shell's centre is the mean energy of the middle 80% of its filled states, over all its element's atoms, and its marks are the means around their 10% and 90% points. Its count includes its share of the bonds, so a formally empty shell has one too.", "Energies are from the valence-band top, and states are counted down to −12 eV, or −17 for Rb 4p, Ba 5p, Ce 5d and S 3p. A shell may have gaps between its marks, so its centre is a mean and needn't be a level. Weight in a distant band can pull a mark far out, and the centre too.", "The shares of the highest filled and the lowest empty state are means over any states that are degenerate with them. Those within 0.3 eV can differ, since a flatter band nearby can outweigh that state.", "The rest of the states lies in shells that aren't named, such as most elements' outer s, or in no orbital, as between the atoms. Most metals' empty p shells aren't projected on, so their neighbours' counts and shares take in part of that weight.", "The empty d shell of Ba is projected on for the shares, and not for the counts.", "The d shells of Ba and Ce are wide enough to take in part of the neighbours' states, so their weight in the filled states can be too high.", "These states are calculated without spin–orbit coupling, which would split Ba 5p, Ce 4f and Rb 4p.", "The remaining notes are on the crystal's structure and ground state.", "r²SCAN leaves the 4f electron of trivalent Ce at the Fermi level, which can make an insulator a metal. A partly filled 4f shell has several states in r²SCAN, and a calculation can end in one that is up to 0.1 eV per atom above the lowest."], "caution": "The crystal's structure or ground state is in some doubt; see the notes after the results.", "structure": {"cell": {"a": 8.61, "b": 9.129, "c": 12.58}, "sites": [["Rb", "4a", 0, 0, 0], ["Rb", "4c", 0.25, 0.25, 0.25], ["Ba", "4b", 0, 0, 0.5], ["Ce", "4d", 0.25, 0.25, 0.75], ["S", "8h", 0, 0.0487, 0.746], ["S", "8i", 0.2394, 0.25, 0.5355]], "relaxed_in": "r²SCAN+rVV10", "starting_structure": "a calculated one from the Alexandria database"}, "values": {"filled_shells": {"Rb 4p": {"electrons_per_atom": 6.0, "centre_eV": -10.09, "lower_mark_eV": -10.9, "upper_mark_eV": -9.2}, "Ba 5p": {"electrons_per_atom": 6.0, "centre_eV": -11.57, "lower_mark_eV": -12.2, "upper_mark_eV": -10.1}, "Ce 5d": {"electrons_per_atom": 2.1, "centre_eV": null, "lower_mark_eV": null, "upper_mark_eV": -1.0}, "Ce 4f": {"electrons_per_atom": 1.0, "centre_eV": -0.68, "lower_mark_eV": -1.2, "upper_mark_eV": -0.3}, "S 3p": {"electrons_per_atom": 5.0, "centre_eV": -1.12, "lower_mark_eV": -2.0, "upper_mark_eV": -0.4}}, "shares_within_0.3_eV_of_the_valence_band_top_percent": {"S 3p": 89, "Ce 4f": 5, "Ba 5d": 2, "Ce 5d": 1, "the rest": 4}, "shares_within_0.3_eV_of_the_conduction_band_bottom_percent": {"Ce 4f": 97, "S 3p": 2, "the rest": 1}, "shares_of_the_highest_filled_state_percent": {"S 3p": 96, "the rest": 3}, "shares_of_the_lowest_empty_state_percent": {"Ce 4f": 98, "the rest": 1}}, "ground_state": {"method": "r²SCAN+rVV10", "program": "our DFT code", "energy_above_hull_meV_per_atom": 25, "magnetic_order": "none"}, "notes_on_the_results": {"notes": ["Part of Ce 5d lies far down, among the s bands, which pull its lower mark down to −11.0 eV, and can pull its centre too, which comes out at −2.81 eV, so neither is given as a value.", "The highest energy at which Rb 4p holds most of the states is −9.00 eV, and the next band begins 6.45 eV above that. The highest energy at which Ba 5p holds most of the states is −11.45 eV, with no empty range between that and the next filled states.", "The remaining notes are on the crystal's structure and ground state.", "At its size, the gap in r²SCAN+rVV10 is typically 20 to 40% too narrow, by our tests, and can be under half the real one.", "Its Ce comes out tetravalent, with no moment, which is doubtful in a compound without N, O, F or Cl: in our tests Ce was trivalent in all 30 such compounds that had a gap and a measured structure, though most of their formulas ask for that. So the real crystal, if it exists, may have moments on Ce, and then a narrower gap or none, whatever the method's usual error."]}, "run_times": {"this_property": ["Our DFT code, r²SCAN+rVV10 single point with density of states, 2 runs (16 atoms, 4×4×4 k-mesh, 9×9×9 k-mesh for the density of states): 88 s to 1.8 min each on 16 vCPUs (Intel Xeon).", "Of these, the runs added for the analysis of the shells (methods run: r²SCAN+rVV10) used 23 vCPU-minutes.", "Of these, the runs added for the analysis of the band edges (methods run: r²SCAN+rVV10) used 28 vCPU-minutes.", "A calculation may also rest on runs that weren't added for it."]}}